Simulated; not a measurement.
{"formula": "CsPbF3", "space_group": "R3c", "property": "Seebeck coefficient against doping and temperature", "of": {"carriers": "electrons"}, "method": {"name": "Boltzmann equation at a constant relaxation time, on HSE06's bands with spin–orbit coupling, as our own script fitted them to its levels and r²SCAN's", "program": "The DFT code and BoltzTraP2 26.3.1", "known_error": "In our only tests with gaps over 1 eV in r²SCAN, on three oxides and TiCoSb, whose gaps reach 2.2 eV, it fell short of all 14 measured coefficients, typically by a third."}, "notes": ["BoltzTraP2 interpolated the bands from 115 k-points that symmetry leaves distinct, and misses further points near the edges by about 2 meV.", "Each mass is that of one parabolic band with as many electrons and the same conductivity or Seebeck coefficient.", "The values without an axis are for grains of all orientations side by side.", "While one sign of carrier conducts, the coefficient depends on how the relaxation time changes with energy, and not on its length. The second set of values has scattering in proportion to the density of states, which in doped crystals missed measurements by more, nearly always falling short, and sometimes had the wrong sign.", "The highest power factor is sought among the dopings of 10¹⁷ to 10²¹ per cm³ that give the coefficient the carriers' own sign, and leave the Fermi level within 0.5 eV of the gap.", "Doping only moves the Fermi level in the static crystal's bands, which is crude at 10²¹ per cm³. Phonon drag and polarons are left out, and whether the crystal can be so doped or so heated isn't calculated.", "The remaining notes are on the crystal's structure and ground state.", "Without spin–orbit coupling, the gap in r²SCAN of a halide of Tl or Pb is typically about 10% too narrow.", "With spin–orbit coupling a gap in r²SCAN is usually too narrow, so it needn't be nearer the real one than the gap without."], "values": {"net_doping_per_cm3": [1e+18, 1e+19, 1e+20, 1e+21], "seebeck_coefficient_microvolt_per_K": {"300 K": [-468, -271, -90, -20], "600 K": [-540, -342, -153, -40], "900 K": [-586, -389, -196, -59]}, "seebeck_coefficient_with_scattering_by_density_of_states_microvolt_per_K": {"300 K": [-459, -261, -75, -3], "600 K": [-518, -320, -125, -7], "900 K": [-553, -355, -159, -11]}, "seebeck_coefficient_by_axis_microvolt_per_K": {"a": {"300 K": [-471, -274, -95, -22], "600 K": [-547, -349, -160, -42], "900 K": [-595, -397, -204, -61]}, "c": {"300 K": [-466, -268, -84, -18], "600 K": [-532, -334, -143, -36], "900 K": [-575, -377, -185, -54]}}, "conductivity_over_relaxation_time_1e18_per_ohm_m_s": {"300 K": [0.034, 0.34, 3.4, 31], "600 K": [0.034, 0.34, 3.4, 30], "900 K": [0.034, 0.34, 3.4, 29]}, "conductivity_over_relaxation_time_by_axis_1e18_per_ohm_m_s": {"a": {"300 K": [0.027, 0.27, 2.8, 30], "600 K": [0.029, 0.29, 3.0, 29], "900 K": [0.029, 0.29, 3.0, 28]}, "c": {"300 K": [0.048, 0.48, 4.6, 32], "600 K": [0.046, 0.46, 4.4, 32], "900 K": [0.044, 0.43, 4.2, 31]}}, "fermi_level_above_the_conduction_band_bottom_eV": {"300 K": [-0.09, -0.02, 0.08, 0.48], "600 K": [-0.21, -0.09, 0.06, 0.48], "900 K": [-0.36, -0.18, 0.03, 0.46]}, "conductivity_mass_in_electron_masses": {"300 K": [0.82, 0.82, 0.82, 0.92], "600 K": [0.82, 0.82, 0.82, 0.94], "900 K": [0.83, 0.83, 0.83, 0.97]}, "seebeck_mass_in_electron_masses": {"300 K": [0.82, 0.81, 0.69, 0.67], "600 K": [0.72, 0.71, 0.68, 0.67], "900 K": [0.69, 0.68, 0.67, 0.66]}, "highest_power_factor_over_relaxation_time_1e10_W_per_m_K2_s": {"300 K": 3.3, "600 K": 8.1, "900 K": 14}, "doping_at_that_power_factor_per_cm3": {"300 K": 4e+19, "600 K": 1e+20, "900 K": 2e+20}, "seebeck_coefficient_at_that_power_factor_microvolt_per_K": {"300 K": -159, "600 K": -144, "900 K": -140}, "gap_of_these_bands_eV": 3.74}, "structure": {"cell": {"a": 6.911, "c": 16.019}, "sites": [["Cs", "6a", 0, 0, 0], ["Pb", "6a", 0, 0, 0.2495], ["F", "18b", 0.04, 0.4622, 0.008]], "relaxed_in": "r²SCAN", "starting_structure": "a measured one from the Crystallography Open Database"}, "ground_state": {"method": "r²SCAN", "program": "dft", "energy_above_hull_meV_per_atom": 0, "magnetic_order": "none"}, "notes_on_the_results": {"notes": ["The bands are r²SCAN's, corrected by a fit to HSE06's own levels at 52 k-points. Near the edges the fit misses a point that is left out of it by about 1 meV, on average.", "The bands have a gap of 3.74 eV, against a gap of 3.08 eV in r²SCAN with spin–orbit coupling.", "Within 0.3 eV of their bottom, the conduction bands have minima at a point near k = (0.1, 0, 0.01) (one valley, in one spin–orbit branch). Here k is in the reciprocal axes of the conventional cell. Valleys with a barrier of under 15 meV between them count as one. Where the coupling parts the spins, a valley that is named for a point may lie beside it."]}, "run_times": {"this_property": ["r²SCAN+SOC single point with band energies, 4 runs (10 atoms, 50 k-points): from 8 s (bands at 8 k-points) to 17 s (bands at 54 k-points) on 16 vCPUs, summing to 58 s.", "r²SCAN+SOC single point with band energies (10 atoms, 50 k-points, bands at 4 k-points): 16 s on 4 vCPUs (Intel Xeon).", "Gaussian-process model of a hybrid's correction to the bands, 3 runs: 1 s each on 4 vCPUs (AMD EPYC), summing to 3 s.", "HSE06+SOC single point with band energies, 2 runs (10 atoms, 16 k-points, light settings): 3.1 min (bands at 20 k-points) and 3.1 min (bands at 28 k-points) on 16 vCPUs (AMD EPYC).", "BoltzTraP2, band interpolation and Boltzmann transport (10 atoms, 6 bands, 115 irreducible k-points): 8 s on 4 vCPUs (AMD EPYC).", "BoltzTraP2, band interpolation and search for valleys (10 atoms, 6 bands, 115 irreducible k-points): 7 s on 4 vCPUs (AMD EPYC).", "Together these used 2.0 vCPU-hours."]}}